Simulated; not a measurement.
{"material": "amorphous SiO₂/largely crystalline HfO₂ with an oxide layer of 50% Rb and 50% Ta", "family": "dipole layers between amorphous silica and largely crystalline hafnia", "design": {"dopant": "Rb", "codopant": "Ta", "share": 50}, "added_cations_1e14_per_cm2": {"Rb": 3.63, "Ta": 3.63}, "method": "Learned potentials made this structure. NEP89 quenched the two films, and PET-MAD relaxed them, and then, with every mass set to 25 u, melted the middle of the stack at 5000 K, held it at 3200 K for 4.5 ps, cooled it to 1400 K in 9 ps and then to 100 K, and relaxed it. r²SCAN at 500 eV (PAW, Γ point, dipole correction) then relaxed it for up to 12 steps, towards 0.12 eV/Å. Atoms tagged 0 stayed where the potentials put them, and those tagged 2 moved as one body. The undoped stacks' and crystalline oxides' values were calculated beforehand in the DFT code, with the same PAW files. A threshold shift is the vacuum step of a blank, which is the same stack with a layer of HfO₂, less this stack's.", "check_against_measurements": "This method missed its check: for six elements, differences between mean shifts were 0.32 V off, where 0.25 was allowed and predicting no change gives 0.44. That supports a large change's direction, and not its size. The other quantities are unchecked. No measured shift was compared for Rb.", "limits": "There is no silicon channel, gate metal or fixed charge, and the layer was put at the interface by hand. The potentials have no explicit long-range electrostatics. PET-MAD's energies favour large dipoles more than r²SCAN's do, so it probably exaggerates differences between layers. The slab's free faces can set its gap. The melt's height is fixed by an assumed volume for each oxide, which the added thickness mostly repeats.", "note": "This is one small glass. Its step scatters from glass to glass by 0.6 to 1.2 V, depending on the layer, so only the mean of many is a prediction. A state's shares are as the DFT code divides it among the atoms, and another division would give other shares.", "zero_of_the_shifts": "The blank only adds HfO₂ to HfO₂, which should shift nothing, yet its vacuum step lies 0.26 ± 0.05 V from that of the stack with no layer, for an unknown cause. So the zero of these shifts is unsure by about that much, and those from the blank were mostly more negative than the measured ones.", "threshold_shift_of_all_cells_V": {"mean": -1.18, "standard_error": 0.084, "cells": 128, "mean_from_the_stack_with_no_layer": -0.916}, "r2SCAN": {"vacuum_step_hafnia_less_silica_eV": -1.552, "slab_gap_eV": 3.906, "highest_filled_state_shares": {"Si": 0.0, "O": 0.96, "Hf": 0.02, "Rb": 0.01, "Ta": 0.01}, "lowest_empty_state_shares": {"Si": 0.01, "O": 0.41, "Hf": 0.04, "Rb": 0.0, "Ta": 0.53}, "threshold_shift_V": 0.043, "largest_force_left_eV_per_angstrom": 0.103, "dopants": {"Rb": {"effective_coordination_number": 5.6, "oxygen_bond_angstrom": 2.96, "share_of_its_oxygens_on_Si": 0.28, "share_of_its_oxygens_on_Hf": 0.56}, "Ta": {"effective_coordination_number": 4.34, "oxygen_bond_angstrom": 1.897, "share_of_its_oxygens_on_Si": 0.13, "share_of_its_oxygens_on_Hf": 0.6}}, "Si_O_Si_bridges": 47, "oxygens_on_one_Si": 3, "O_O_bonds": 0}, "structure_from_the_learned_potentials": {"cell_angstrom": [10.5, 10.5, 30.0], "elements": "Si O O O O O O Si O Si O O Si O Si Si O O O O O O O Si O Si Si Si O Si O O Si O Si O O O Si Si O O O O O O Si Si O O O O O O Si Si O O O O O Si Si O O O O Si O Si O Si O Hf Hf O Hf Hf Hf O O Hf Hf O O Hf Hf O Hf O O O O O O O Hf O Hf Hf O O O Hf O O O O O O Hf O O Hf O O O Hf O O O Hf O O O Hf O Hf O O O O O O O Hf Hf O Hf Hf O O O O O Rb Rb O Rb O O Ta O Ta O Ta O O O Rb O Ta O O", "tags": "00010101010100010110011010101001110000010110100111100011001011001011111012222121222122121121212221111221221122111111122222211221112121211221211111111111111111111111", "positions_angstrom": [[4.192, 7.309, 6.449], [10.113, 2.678, 7.125], [5.676, 0.878, 5.327], [4.161, 4.459, 12.407], [7.445, 2.252, 6.833], [4.324, 7.022, 12.471], [2.158, 2.069, 6.604], [3.725, 8.172, 11.45], [2.629, 6.923, 6.222], [1.428, 2.278, 12.551], [1.363, 6.406, 8.55], [2.542, 7.465, 10.617], [7.486, 5.762, 8.784], [6.693, 7.176, 8.671], [5.198, 10.013, 6.146], [8.378, 0.32, 10.029], [8.448, 8.192, 6.583], [7.718, 5.183, 10.238], [8.398, 7.15, 11.973], [10.499, 6.681, 6.182], [5.989, 3.708, 5.46], [3.746, 2.831, 10.483], [0.036, 7.789, 10.652], [3.377, 1.341, 7.4], [9.854, 9.09, 13.031], [1.363, 6.176, 6.922], [9.47, 0.245, 13.034], [5.959, 2.256, 6.21], [5.704, 10.465, 13.211], [1.162, 3.162, 7.286], [6.44, 9.789, 7.168], [9.118, 4.628, 12.286], [1.184, 6.761, 10.104], [9.436, 0.231, 11.254], [8.837, 1.728, 7.43], [5.156, 6.067, 6.09], [8.263, 9.516, 8.986], [6.666, 4.734, 7.83], [5.213, 7.354, 9.288], [0.19, 5.043, 12.259], [4.788, 8.552, 5.543], [5.686, 2.319, 12.274], [5.01, 5.959, 10.211], [4.737, 2.256, 7.31], [6.895, 0.49, 10.745], [1.644, 3.34, 8.841], [6.424, 5.077, 6.236], [6.586, 0.94, 12.268], [7.996, 1.1, 13.053], [3.03, 2.135, 12.914], [1.04, 3.835, 12.91], [8.926, 6.031, 8.1], [8.643, 1.626, 9.038], [3.774, 10.405, 6.816], [4.195, 2.879, 12.032], [7.938, 5.612, 11.771], [4.245, 7.67, 8.047], [7.83, 5.786, 5.735], [4.912, 8.521, 10.374], [1.404, 4.589, 6.599], [0.248, 6.534, 12.98], [9.908, 7.749, 12.168], [8.938, 6.659, 6.59], [8.978, 0.225, 6.818], [0.403, 1.254, 13.283], [2.813, 1.052, 8.897], [0.846, 5.32, 10.801], [2.369, 2.296, 9.82], [1.306, 1.96, 10.978], [5.016, 5.708, 11.841], [6.495, 5.459, 12.475], [8.029, 9.513, 7.376], [8.022, 1.485, 20.21], [9.504, 1.441, 24.246], [4.256, 9.274, 23.145], [0.757, 7.835, 24.669], [6.005, 1.439, 24.246], [0.861, 3.213, 18.899], [9.504, 6.69, 24.245], [5.811, 9.435, 19.0], [2.506, 8.157, 22.852], [7.754, 9.277, 23.148], [2.505, 6.687, 24.242], [5.952, 1.733, 18.92], [0.752, 5.394, 24.612], [0.755, 4.023, 23.143], [9.329, 5.466, 20.557], [7.75, 5.397, 24.618], [2.425, 0.474, 20.486], [2.49, 9.665, 18.863], [7.756, 2.589, 24.672], [0.84, 9.54, 21.009], [6.005, 2.909, 22.857], [0.686, 1.567, 20.288], [7.756, 7.838, 24.673], [4.254, 7.835, 24.671], [7.753, 4.027, 23.146], [2.686, 4.267, 19.013], [0.131, 1.531, 15.621], [6.088, 0.243, 20.417], [7.747, 9.619, 21.074], [2.505, 2.907, 22.851], [4.253, 2.586, 24.671], [4.153, 8.373, 19.319], [7.75, 0.148, 24.621], [9.493, 0.188, 22.661], [5.9, 4.381, 18.986], [8.751, 5.846, 16.237], [0.757, 2.585, 24.67], [2.5, 0.183, 22.66], [2.642, 5.529, 20.551], [0.938, 7.978, 17.178], [4.154, 9.558, 21.015], [4.318, 2.994, 19.19], [4.277, 4.24, 21.016], [2.709, 8.494, 14.853], [3.894, 8.024, 17.322], [0.755, 9.273, 23.144], [9.504, 8.162, 22.857], [6.0, 0.186, 22.661], [0.752, 0.144, 24.613], [4.255, 4.024, 23.144], [2.502, 5.433, 22.659], [0.683, 4.572, 17.361], [7.737, 3.319, 17.158], [6.005, 6.687, 24.245], [5.999, 5.436, 22.659], [6.114, 5.578, 20.601], [7.655, 4.116, 21.038], [10.39, 7.007, 20.256], [4.255, 0.144, 24.616], [10.299, 2.09, 17.509], [6.006, 8.16, 22.857], [4.118, 1.556, 20.606], [9.492, 5.437, 22.66], [7.502, 3.072, 19.101], [9.467, 0.178, 20.52], [9.504, 2.911, 22.857], [2.505, 1.438, 24.244], [0.713, 8.389, 19.227], [4.254, 5.393, 24.615], [9.398, 0.22, 14.814], [7.705, 6.526, 20.045], [0.818, 4.419, 20.859], [2.021, 2.552, 15.443], [8.495, 8.524, 16.538], [6.824, 1.266, 15.726], [9.763, 3.292, 15.144], [5.968, 5.598, 16.171], [4.458, 2.887, 16.967], [2.36, 7.17, 19.53], [2.401, 8.931, 16.62], [4.563, 6.766, 20.441], [4.398, 9.41, 14.164], [4.132, 0.183, 15.679], [9.405, 4.248, 16.72], [1.62, 0.202, 16.436], [3.399, 9.37, 12.432], [9.372, 4.09, 19.034], [2.071, 5.528, 15.171], [9.701, 9.65, 18.877], [3.152, 1.646, 16.542], [2.606, 1.813, 18.431], [5.522, 8.217, 14.797]]}, "structure_after_r2SCAN": {"cell_angstrom": [10.5, 10.5, 30.0], "elements": "Si O O O O O O Si O Si O O Si O Si Si O O O O O O O Si O Si Si Si O Si O O Si O Si O O O Si Si O O O O O O Si Si O O O O O O Si Si O O O O O Si Si O O O O Si O Si O Si O Hf Hf O Hf Hf Hf O O Hf Hf O O Hf Hf O Hf O O O O O O O Hf O Hf Hf O O O Hf O O O O O O Hf O O Hf O O O Hf O O O Hf O O O Hf O Hf O O O O O O O Hf Hf O Hf Hf O O O O O Rb Rb O Rb O O Ta O Ta O Ta O O O Rb O Ta O O", "tags": "00010101010100010110011010101001110000010110100111100011001011001011111012222121222122121121212221111221221122111111122222211221112121211221211111111111111111111111", "positions_angstrom": [[4.192, 7.309, 6.449], [10.113, 2.678, 7.125], [5.676, 0.878, 5.327], [4.146, 4.478, 12.406], [7.445, 2.252, 6.833], [4.32, 7.049, 12.471], [2.158, 2.069, 6.604], [3.719, 8.186, 11.432], [2.629, 6.923, 6.222], [1.416, 2.287, 12.553], [1.363, 6.406, 8.55], [2.543, 7.456, 10.615], [7.486, 5.762, 8.784], [6.693, 7.176, 8.671], [5.198, 10.013, 6.146], [8.354, 0.323, 10.015], [8.448, 8.192, 6.583], [7.716, 5.186, 10.238], [8.389, 7.157, 11.968], [10.499, 6.681, 6.182], [5.989, 3.708, 5.46], [3.726, 2.854, 10.48], [0.029, 7.782, 10.63], [3.377, 1.341, 7.4], [9.844, 9.099, 12.995], [1.363, 6.176, 6.922], [9.436, 0.254, 12.984], [5.959, 2.256, 6.21], [5.664, 10.499, 13.18], [1.162, 3.162, 7.286], [6.44, 9.789, 7.168], [9.109, 4.637, 12.284], [1.186, 6.756, 10.102], [9.416, 0.229, 11.232], [8.837, 1.728, 7.43], [5.156, 6.067, 6.09], [8.263, 9.516, 8.986], [6.666, 4.734, 7.83], [5.213, 7.354, 9.288], [0.181, 5.047, 12.252], [4.788, 8.552, 5.543], [5.675, 2.352, 12.241], [5.002, 5.965, 10.211], [4.737, 2.256, 7.31], [6.869, 0.497, 10.717], [1.644, 3.34, 8.841], [6.424, 5.077, 6.236], [6.557, 0.964, 12.236], [7.972, 1.131, 12.999], [3.023, 2.143, 12.913], [1.026, 3.842, 12.912], [8.926, 6.031, 8.1], [8.643, 1.626, 9.038], [3.774, 10.405, 6.816], [4.179, 2.901, 12.024], [7.929, 5.618, 11.77], [4.245, 7.67, 8.047], [7.83, 5.786, 5.735], [4.916, 8.527, 10.367], [1.404, 4.589, 6.599], [0.238, 6.543, 12.966], [9.902, 7.753, 12.144], [8.938, 6.659, 6.59], [8.978, 0.225, 6.818], [0.368, 1.266, 13.261], [2.813, 1.052, 8.897], [0.847, 5.317, 10.8], [2.361, 2.295, 9.819], [1.303, 1.96, 10.98], [5.002, 5.727, 11.84], [6.483, 5.478, 12.47], [8.029, 9.513, 7.376], [7.816, 1.436, 20.078], [9.26, 1.41, 24.174], [4.012, 9.243, 23.073], [0.514, 7.804, 24.597], [5.761, 1.408, 24.174], [0.637, 3.197, 18.842], [9.26, 6.659, 24.172], [5.593, 9.429, 18.942], [2.262, 8.127, 22.78], [7.51, 9.246, 23.076], [2.262, 6.656, 24.17], [5.696, 1.734, 18.893], [0.508, 5.364, 24.539], [0.511, 3.993, 23.071], [9.098, 5.429, 20.493], [7.506, 5.366, 24.546], [2.193, 0.445, 20.418], [2.27, 9.657, 18.763], [7.512, 2.558, 24.6], [0.604, 9.479, 20.915], [5.762, 2.879, 22.784], [0.454, 1.519, 20.206], [7.512, 7.808, 24.6], [4.011, 7.805, 24.598], [7.51, 3.996, 23.074], [2.444, 4.282, 18.952], [-0.008, 1.556, 15.563], [5.862, 0.222, 20.348], [7.508, 9.597, 21.006], [2.261, 2.876, 22.779], [4.009, 2.555, 24.598], [3.932, 8.36, 19.244], [7.506, 0.117, 24.548], [9.249, 0.157, 22.589], [5.673, 4.377, 18.921], [8.508, 5.803, 16.184], [0.514, 2.555, 24.598], [2.257, 0.152, 22.588], [2.395, 5.531, 20.48], [0.767, 7.984, 17.053], [3.912, 9.535, 20.941], [4.076, 3.003, 19.149], [4.03, 4.235, 20.95], [2.607, 8.572, 14.792], [3.717, 8.032, 17.248], [0.512, 9.243, 23.072], [9.26, 8.131, 22.785], [5.756, 0.156, 22.588], [0.508, 0.114, 24.541], [4.011, 3.994, 23.071], [2.258, 5.402, 22.587], [0.451, 4.558, 17.314], [7.516, 3.269, 17.095], [5.762, 6.656, 24.173], [5.755, 5.405, 22.586], [5.884, 5.555, 20.539], [7.414, 4.073, 20.966], [10.203, 6.915, 20.095], [4.012, 0.114, 24.544], [10.094, 2.075, 17.445], [5.762, 8.13, 22.785], [3.845, 1.555, 20.561], [9.249, 5.406, 22.587], [7.262, 3.052, 19.032], [9.234, 0.122, 20.43], [9.261, 2.881, 22.785], [2.261, 1.407, 24.171], [0.484, 8.359, 19.114], [4.011, 5.363, 24.543], [9.32, 0.213, 14.748], [7.484, 6.512, 20.047], [0.585, 4.369, 20.804], [1.854, 2.603, 15.362], [8.426, 8.463, 16.187], [6.753, 1.135, 15.744], [9.568, 3.285, 15.077], [5.742, 5.622, 16.063], [4.242, 2.988, 16.921], [2.151, 7.177, 19.457], [2.234, 8.966, 16.558], [4.34, 6.744, 20.347], [4.321, 9.472, 14.133], [4.014, 0.276, 15.606], [9.177, 4.211, 16.663], [1.487, 0.252, 16.364], [3.366, 9.404, 12.381], [9.136, 4.063, 18.965], [1.936, 5.555, 15.259], [9.458, 9.597, 18.779], [2.993, 1.708, 16.467], [2.409, 1.825, 18.352], [5.451, 8.317, 14.821]]}, "run_times": ["melt and quench of 2 cells with the learned potential PET-MAD, 64 runs (164 atoms): 2,657 to 6,683 s each on 4 vCPUs (AMD EPYC, Intel Xeon).", "r²SCAN relaxation, 128 runs (164 atoms): 102 to 1,099 s each on 16 vCPUs (AMD EPYC, Intel Xeon).", "HSE06 single point, 4 runs (164 atoms): 450 to 1,037 s each on 16 vCPUs (AMD EPYC, Intel Xeon)."]}